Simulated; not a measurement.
{"formula": "TiV2Ru", "space_group": "Immm", "property": "Bader charges", "method": {"name": "r²SCAN, with Bader's analysis of the density", "program": "our DFT code", "known_error": "In our tests on over 100 crystals, our DFT code's and VASP's mean charges of an element differed by 0.01 e in the median, and by about 0.3 e at most, in perchlorates, where our DFT code's match a calculation with all the electrons."}, "notes": ["A Bader charge is not an oxidation state: in a salt it's usually smaller, and in an alloy it also counts how the atoms share the space.", "Our own script averages the atoms' charges, and gives any maximum of the density on a bond between two like atoms of a non-metal or metalloid to those atoms.", "Electrons between the atoms, as in an electride, count as an atom's unless the density has a maximum there."], "values": {"mean_charges_e": {"Ti": 1.21, "V": 0.3, "Ru": -1.81}, "mean_basin_volumes_Å3": {"Ti": 9.8, "V": 12.6, "Ru": 20.6}}, "structure": {"cell": {"a": 3.01, "b": 4.148, "c": 8.911}, "sites": [["Ti", "2a", 0, 0, 0], ["V", "4j", 0.5, 0, 0.2582], ["Ru", "2c", 0.5, 0.5, 0]], "relaxed_in": "r²SCAN", "starting_structure": "a calculated one from the Alexandria database"}, "ground_state": {"method": "r²SCAN", "program": "our DFT code", "energy_above_hull_meV_per_atom": 17, "magnetic_order": "none"}, "run_times": {"this_property": ["Our DFT code, r²SCAN single point with Bader charges (4 atoms, 3,888 k-points): 31 s on 4 vCPUs (AMD EPYC)."]}}